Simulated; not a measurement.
{"formula": "K2Cr2TiS6", "space_group": "C2/m", "property": "effective masses", "method": {"name": "r²SCAN without spin–orbit coupling or phonons, as the bare bands' conductivity masses, averaged over each edge's carriers at 300 K", "program": "The DFT code and BoltzTraP2 26.3.1"}, "notes": ["A carrier's mass is the harmonic mean over directions.", "The distance to the next band is the least at one k-point, among the states within 0.1 eV of the edge.", "The masses are averaged over magnetic domains.", "The moments are held in their order, which a real crystal may have lost at 300 K. Another order, even of nearly the same energy, can halve or double a heavy mass.", "The remaining notes are on the crystal's structure and ground state.", "r²SCAN can choose the wrong magnetic order, or give one to a crystal that really has none."], "caution": "Some of these results are doubtful; see the notes after them.", "structure": {"cell": {"a": 6.09, "b": 10.589, "c": 7.702, "beta": 105.32}, "sites": [["K", "4g", 0, 0.1654, 0], ["Cr", "4h", 0, 0.3321, 0.5], ["Ti", "2c", 0, 0, 0.5], ["S", "4i", 0.278, 0, 0.321], ["S", "8j", 0.2284, 0.1668, 0.6802]], "relaxed_in": "r²SCAN", "starting_structure": "a calculated one from the Alexandria database"}, "values": {"electron_mass_mₑ": 3.7, "electron_masses_by_direction_mₑ": {"along a": 2.1, "along b": 3.3, "normal to the ab plane": 21}, "electron_density_of_states_mass_mₑ": 6.4, "effective_density_of_conduction_states_at_300_K_per_cm3": 4.1e+20, "distance_to_the_next_conduction_band_of_its_spin_eV": 0.0, "hole_mass_mₑ": 1.2, "hole_masses_by_direction_mₑ": {"along a": 0.73, "along b": 0.98, "normal to the ab plane": 41}, "hole_density_of_states_mass_mₑ": 2.5, "effective_density_of_valence_states_at_300_K_per_cm3": 9.8e+19, "distance_to_the_next_valence_band_of_its_spin_eV": 0.01}, "ground_state": {"method": "r²SCAN", "program": "dft", "energy_above_hull_meV_per_atom": 0, "magnetic_order": "antiferromagnetic", "kind_of_order_is_decided_in_this_method": false}, "notes_on_the_results": {"notes": ["The magnetic cell is twice as large as the crystal's primitive cell. That folds the bands, so the next band can be the same one, brought from another wavevector.", "The remaining notes are on the crystal's structure and ground state.", "In its magnetic order, a distortion shifts atoms by up to 0.01 Å, which is averaged out in the structure that is given.", "Without a U, the gap in r²SCAN of a compound with moments on an open d shell can be several times too narrow."], "on_the_method": {"known_error": "We have no test on magnets or on bands as narrow as its electrons', whose masses depend strongly on the functional, and whose real carriers often hop as small polarons."}}, "run_times": {"this_property": ["r²SCAN single point with band energies, 5 runs (22 atoms, 90 k-points, spin-polarised): from 61 s (bands at 62 k-points) to 1.9 min (bands at 320 k-points) on 16 vCPUs (Intel Xeon), summing to 7.4 min.", "BoltzTraP2, band interpolation and Boltzmann transport (22 atoms, 16 bands, 588 irreducible k-points): 10 s on 4 vCPUs (Intel Xeon).", "Together these used 2.0 vCPU-hours."]}}